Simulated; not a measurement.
{"material": "amorphous Si₆₂B₃₈ oxide", "nominal_atomic_percent": {"B": 13.52, "O": 64.41, "Si": 22.06}, "how_its_cells_were_made": "The learned potential PET-MAD-S 1.6 cooled 6 melts of about 103 atoms (starting temperature 4300 to 4500 K) at 120 K/ps, with its pressure corrected to DFT's, to 45% of their starting temperature, and then to 300 K in a few ps. VASP, in r²SCAN+rVV10 without spin, then relaxed each glass's atoms and volume at 0 K. Springs kept the hot anions from pairing. So fast a quench leaves more disorder than a real glass has, and the composition may really crystallise or unmix.", "cell": "Number 6 of 6. One cell's values scatter about the glass's.", "atoms_in_the_cell": {"B": 14, "O": 67, "Si": 23}, "structure": {"method": "A learned potential's quench, last relaxed in r²SCAN+rVV10 by our DFT code.", "cubic_cell_side_angstrom": 11.466, "positions_angstrom": {"B": [[3.6, 5.51, 8.53], [2.48, 7.59, 7.9], [0.38, 3.85, 6.2], [6.66, 3.3, 7.28], [10.28, 5.69, 5.24], [5.85, 11.13, 8.92], [5.03, 0.08, 2.02], [8.33, 7.17, 5.16], [5.99, 8.4, 0.65], [2.75, 10.78, 6.35], [2.7, 10.54, 1.9], [1.21, 9.28, 10.59], [5.51, 4.81, 5.81], [10.86, 1.18, 10.18]], "O": [[8.99, 6.02, 5.49], [2.9, 6.31, 7.66], [4.3, 6.02, 9.57], [0.82, 2.71, 5.57], [2.1, 1.95, 7.74], [0.43, 4.74, 2.89], [10.66, 2.49, 9.8], [11.02, 6.56, 4.47], [8.77, 11.44, 7.35], [6.51, 9.3, 11.25], [4.47, 4.98, 4.96], [4.48, 4.93, 0.51], [11.26, 0.81, 6.94], [0.95, 4.25, 7.39], [6.01, 6.15, 3.16], [1.28, 8.0, 7.36], [10.71, 9.76, 7.4], [11.33, 3.81, 0.5], [2.96, 9.18, 1.8], [2.08, 0.3, 5.68], [10.49, 0.15, 9.36], [3.51, 4.16, 8.3], [7.95, 6.77, 1.38], [0.35, 9.04, 9.59], [10.78, 4.53, 5.71], [5.97, 9.7, 4.59], [0.01, 0.87, 11.37], [2.57, 10.71, 7.71], [3.42, 5.8, 2.83], [10.41, 7.28, 8.33], [5.89, 3.56, 6.18], [5.89, 0.35, 3.04], [2.32, 10.08, 10.38], [0.57, 2.04, 2.24], [6.77, 0.01, 9.87], [2.47, 6.62, 0.65], [6.64, 5.41, 10.59], [8.82, 5.35, 9.12], [4.67, 10.57, 9.32], [7.38, 2.16, 7.35], [8.15, 11.2, 0.68], [7.22, 0.44, 5.29], [6.25, 8.52, 2.01], [6.11, 11.33, 7.6], [0.93, 8.66, 0.3], [8.16, 10.5, 3.25], [7.82, 7.92, 6.19], [5.34, 8.38, 6.79], [1.19, 7.46, 2.73], [5.22, 7.39, 0.17], [5.47, 0.04, 0.72], [6.2, 5.92, 6.19], [3.53, 9.91, 5.65], [6.67, 4.18, 8.31], [9.63, 7.22, 10.85], [8.08, 7.56, 3.87], [1.44, 11.04, 1.73], [2.31, 3.92, 1.36], [6.82, 6.91, 8.49], [10.35, 11.4, 2.09], [1.57, 3.5, 9.86], [3.71, 11.37, 2.27], [4.28, 7.66, 4.5], [9.4, 9.0, 1.4], [3.25, 8.39, 8.68], [11.21, 5.27, 9.87], [10.46, 6.57, 1.8]], "Si": [[9.39, 7.43, 0.97], [10.3, 11.29, 7.78], [0.06, 3.77, 10.37], [7.38, 0.61, 6.88], [3.15, 5.29, 1.33], [6.74, 10.91, 11.39], [1.92, 7.99, 1.39], [6.54, 7.31, 6.96], [7.07, 7.25, 2.65], [1.2, 1.41, 6.47], [6.82, 10.97, 4.04], [7.24, 5.45, 9.1], [4.55, 6.19, 3.88], [4.78, 8.95, 5.37], [9.02, 10.51, 1.87], [3.22, 9.97, 9.01], [2.05, 3.46, 8.31], [0.06, 6.32, 2.97], [0.24, 0.62, 1.49], [5.16, 5.95, 10.93], [10.03, 6.32, 9.57], [11.42, 8.52, 8.13], [0.78, 3.59, 1.8]]}}, "density": {"method": "The volume that VASP's r²SCAN+rVV10 gave after the learned potential's quench.", "known_error": "It was 4% from the measured density (root mean square) in 45 oxide glasses and dense films.", "g_per_cm3": 2.06}, "thermal_conductivity": {"method": "Calculated by the harmonic theory of Allen and Feldman, in r²SCAN+rVV10 without spin, by our plane-wave PAW DFT code. That relaxed the cell's atoms again at its volume, to 0.003 eV/Å, and found its force constants by perturbation theory, at 500 eV and Γ. They were interpolated to 4×4×4 wavevectors, with the long-ranged forces of the Born charges. A mode's diffusivity sums its couplings to the others by the heat flux, and we gave that sum's delta function a Gaussian's standard deviation of 1.6 meV, which is four spacings of the lower half of the modes. The modes have Bose–Einstein statistics, and the structure is frozen at every temperature. Anharmonicity, the long free paths of sound waves, any electrons' heat and a film's interfaces are left out.", "known_error": "It usually reads low, and it failed its check on films. For about 55 bulk oxide glasses at room temperature, it gave a median 0.8 of the measured value, and 0.65 to 1.1 for eight in ten. About a quarter of those were measured as diffusivities, which we multiplied by our own heat capacities. For 19 oxide and nitride films the median was 0.8 too, but that range was 0.5 to 1.6, and it predicted the changes between one laboratory's films no better than assuming none. In–Zn and In–Ga–Zn oxides read 0.45 to 0.75, and no oxide of Hf or Zr could be checked. Other temperatures are nearly unchecked, and the cold values can be much lower still, as Si₃N₄'s was at 100 K.", "at_300_k_w_per_m_k": 0.745, "along_x_y_and_z_at_300_k_w_per_m_k": [0.79, 0.779, 0.666], "by_temperature_w_per_m_k": {"100 K": 0.372, "150 K": 0.511, "200 K": 0.611, "250 K": 0.687, "300 K": 0.745, "400 K": 0.829, "500 K": 0.885, "600 K": 0.923}}, "dielectric_response": {"method": "Perturbation theory in r²SCAN+rVV10 by our DFT code, on a shifted 2×2×2 mesh, with the ions' part from the harmonic modes at Γ. One soft mode can dominate that part in a cell.", "known_error": "These weren't themselves checked against measurements. In 356 oxide cells both constants were a median 2% above those of a method in VASP, whose static constant erred by about 25% against measured oxides. That one was 1.6 to 1.8 times too high for five of nine films with much La or Zr, and only 0.4 to 0.6 of the four highest measured constants, those of Nb₂O₅, SrTa₂O₆, LaLuO₃ and a bismuth borate.", "electronic_dielectric_constant": 2.1, "static_dielectric_constant": 3.54, "mean_born_charges_e": {"B": 2.21, "O": -1.57, "Si": 3.22}}, "run_times": ["r²SCAN+rVV10 relaxation, perturbation theory with a field and Allen–Feldman sums in our DFT code (104 atoms): 499 s on 16 vCPUs (AMD EPYC)."]}